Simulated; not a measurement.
{"material": "amorphous Ge₂₄As₇Se₄₀Te₂₉", "family": "infrared chalcogenide glasses", "design": {"base": "Se", "second": "Ge", "second_percent": 24, "third": "As", "third_percent": 7, "fourth": "Te", "fourth_percent": 29}, "nominal_atomic_percent": {"As": 7.0, "Ge": 24.0, "Se": 40.0, "Te": 29.0}, "method": "A learned potential (a NEP) cooled 6 melts of about 100 atoms (starting temperature 1200 K) at 0.7 K/ps, under 0.3 GPa, and another, PET-MAD, annealed them. r²SCAN+rVV10 then relaxed each glass's atoms and volume at 0 K. The melts were cooled under a load, which was chosen to bring six trial glasses near their measured densities. So fast a quench leaves more disorder than a real glass has, and the composition may really crystallise or unmix. VASP then calculated the cells in r²SCAN+rVV10 at one k-point, without spin. A cell counts as relaxed if no force is over 0.15 eV/Å. A learned potential proposes how the ions follow a strain or a field, and directions in which it slides are pinned. That can leave one cell's modulus a fifth too high. The moduli are Voigt's averages, an upper bound. Neighbours are counted within 0.4 Å of the sum of their covalent radii but not across four-membered rings, and their means are over the atoms. The mean bond length averages each kind of bond's median. The formation energy is from the elements' crystals and molecules, whose runs had their own cutoff and k-meshes, with no correction. The electrons' responses are plain r²SCAN's. The spectrum is of independent electrons on a finer mesh, with the empty bands raised by HSE06's shift. Tauc's line is fitted where α is 100,000 to 400,000 per cm. The index is at 1550 nm, from that spectrum alone. The index leaves out the defects' absorption, below the Tauc gap or under 0.25 eV in r²SCAN. A nearly gapless cell's index can be a fifth from the others'.", "check_against_measurements": {"summary": "Against measurements on chalcogenide films and glasses, this method's mean error, and its root-mean-square error in a change, were: density 3% low and 4% (32 cases, and 1 with no value); Young's modulus 14% low and 20% (32 cases); index 7% high and 11% (18 cases); dielectric constant κ 4% high and 24% (8 cases, and 2 with no value); Tauc gap 22% low and 29% (27 cases). Over amorphous materials of all sorts, they were 1% high and 2% for 50 bond lengths, and 1% high and 13% for 53 coordination numbers. Between like materials the Tauc gap did no better than predicting no change. There were too few cases to judge dielectric constant κ. No formation energy or thermal conductivity was compared.", "properties": {"density": {"bar": "met", "least_change_taken_as_resolved": "10%"}, "Young's modulus": {"bar": "missed, with an error in a change of 20%, against a bar of 13% and 44% for predicting no change", "least_change_taken_as_resolved": "22%"}, "refractive index": {"bar": "missed, with an error in a change of 11%, against a bar of 3.5% and 22% for predicting no change", "least_change_taken_as_resolved": "13%"}, "mean bond length": {"bar": "missed, with an error in a change of 2.7% among films, against a bar of 2% and 22% for predicting no change", "least_change_taken_as_resolved": "4%"}, "mean coordination number": {"bar": "missed, with an error in a change of 13% (15% among films), against a bar of 10% and 69% for predicting no change", "least_change_taken_as_resolved": "17%"}}, "failed": {"Tauc gap, between like materials": "an error in a change of 29%, against a bar of 9% and 24% for predicting no change"}}, "remarks": ["Tauc's line is fitted to the cells' mean r²SCAN spectrum of independent electrons, raised by that much, where α is 100,000 to 400,000 cm⁻¹."], "density_g_per_cm3": {"mean": 4.716, "standard_error": 0.024, "cells": 6}, "youngs_modulus_gpa": {"mean": 17.527, "standard_error": 0.854, "cells": 6}, "refractive_index": {"mean": 3.141, "standard_error": 0.061, "cells": 4}, "static_dielectric_constant": {"mean": 13.877, "standard_error": 0.736, "cells": 4}, "tauc_gap_ev": {"mean": 0.979, "standard_error": 0.055, "cells": 4}, "mean_coordination": {"mean": 2.56, "standard_error": 0.011, "cells": 6}, "mean_bond_length_angstrom": {"mean": 2.497, "standard_error": 0.002, "cells": 6}, "formation_energy_ev_per_atom": {"mean": -0.075, "standard_error": 0.002, "cells": 6}, "reuss_lower_bound_on_youngs_modulus_gpa": 15.294, "neighbours": {"As": {"As": {"number": 0.19, "median_distance_angstrom": 2.534}, "Ge": {"number": 0.19, "median_distance_angstrom": 2.488}, "Se": {"number": 1.524, "median_distance_angstrom": 2.431}, "Te": {"number": 1.095, "median_distance_angstrom": 2.653}}, "Ge": {"As": {"number": 0.056, "median_distance_angstrom": 2.488}, "Ge": {"number": 0.083, "median_distance_angstrom": 2.552}, "Se": {"number": 2.688, "median_distance_angstrom": 2.385}, "Te": {"number": 1.09, "median_distance_angstrom": 2.614}}, "Se": {"As": {"number": 0.267, "median_distance_angstrom": 2.431}, "Ge": {"number": 1.612, "median_distance_angstrom": 2.385}, "Te": {"number": 0.133, "median_distance_angstrom": 2.582}}, "Te": {"As": {"number": 0.264, "median_distance_angstrom": 2.653}, "Ge": {"number": 0.902, "median_distance_angstrom": 2.614}, "Se": {"number": 0.184, "median_distance_angstrom": 2.582}, "Te": {"number": 0.724, "median_distance_angstrom": 2.796}}}, "spectrum": {"note": "Near and below the gap it includes the defect states that so fast a quench leaves.", "photon_energy_ev": [0.5, 1.0, 1.5, 2.0, 2.5, 3.0, 3.5, 4.0], "epsilon_2": [0.0, 0.264, 2.443, 5.706, 7.748, 8.567, 8.688, 8.155]}, "notes_on_the_results": {"remarks": ["HSE06's highest filled and lowest empty levels at Γ, which may be a defect's, lie 1.17, 0.95, 1.04, 1.30 eV apart in the cells. It puts the six levels on each side of the gap 0.44 eV further apart, on average, than r²SCAN does.", "The cells' own indices are 3.092, 3.309, 3.129, 3.030, and those cells' mean density is 4.721 g/cm³."]}, "run_times": ["melt and quench on a learned NEP in LAMMPS, and an anneal on PET-MAD-S 1.6, 6 runs (99 to 101 atoms): 641 to 1,375 s each on 4 vCPUs (AMD EPYC, Intel Xeon).", "r²SCAN+rVV10 relaxation in VASP, 6 runs (99 to 101 atoms): 597 to 2,177 s each on 16 vCPUs (AMD EPYC, Intel Xeon).", "r²SCAN response to a field in VASP, 4 runs (99 to 101 atoms): 1,538 to 4,645 s each on 16 vCPUs (AMD EPYC, Intel Xeon).", "r²SCAN+rVV10 force constants in VASP, 4 runs (99 to 101 atoms): 454 to 749 s each on 16 vCPUs (AMD EPYC).", "r²SCAN+rVV10 elastic constants in VASP, 6 runs (99 to 101 atoms): 666 to 1,276 s each on 16 vCPUs (AMD EPYC, Intel Xeon).", "HSE06 levels in VASP, 4 runs (99 to 101 atoms): 193 to 246 s each on 16 vCPUs (AMD EPYC).", "r²SCAN optical spectrum in VASP, 4 runs (99 to 101 atoms): 507 to 735 s each on 16 vCPUs (AMD EPYC)."]}